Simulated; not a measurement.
{"formula": "Cs2TlInI4", "space_group": "P2/m", "property": "spin–orbit splittings at the band edges", "method": {"name": "r²SCAN with spin–orbit coupling", "program": "dft", "known_error": "In our tests on 11 semiconductors with no atom heavier than tellurium, r²SCAN's split-off energies were typically 5% under the measured ones (in Carrier and Wei, arXiv:cond-mat/0403409), while its gaps are usually too narrow, and its spin splittings have had only one test against measurement (Sakano et al., arXiv:1205.3005)."}, "notes": ["The bands, and so the gap, were made self-consistent with spin–orbit coupling, with no atom moved.", "The crystal has an inversion, which with time reversal keeps every level twofold, so no band's spins are split.", "Coordinates of k are in the reciprocal axes of the conventional cell.", "The remaining notes are on the crystal's structure and ground state.", "Without spin–orbit coupling, the gap in r²SCAN+rVV10 of a halide of Tl or Pb is typically about 10% too narrow.", "With spin–orbit coupling a gap in r²SCAN+rVV10 is usually too narrow, so it needn't be nearer the real one than the gap without."], "values": {"r²SCAN_gap_without_the_coupling_eV": 2.79, "r²SCAN_gap_with_the_coupling_eV": 2.61, "valence_top_at": "zone-boundary point k = (0, 0.5, 0.5)", "conduction_bottom_at": "zone-boundary point k = (0, 0, 0.5)", "valence_spin_splitting_meV": 0, "valence_spin_splitting_coefficient_α_eV_Å": 0, "conduction_spin_splitting_meV": 0, "conduction_spin_splitting_coefficient_α_eV_Å": 0}, "structure": {"cell": {"a": 8.908, "b": 5.144, "c": 8.991, "beta": 109.3}, "sites": [["Cs", "1a", 0, 0, 0], ["Cs", "1e", 0.5, 0.5, 0], ["Tl", "1f", 0, 0.5, 0.5], ["In", "1g", 0.5, 0, 0.5], ["I", "2m", 0.2417, 0, 0.7225], ["I", "2n", 0.2602, 0.5, 0.2781]], "relaxed_in": "r²SCAN+rVV10", "starting_structure": "a calculated one from the Alexandria database"}, "ground_state": {"method": "r²SCAN+rVV10", "program": "dft", "energy_above_hull_meV_per_atom": 58, "magnetic_order": "none"}, "notes_on_the_results": {"notes": ["Without the coupling, neither edge is a threefold level that lies clear of the other bands, so no split-off energy is given."]}, "run_times": {"this_property": ["r²SCAN single point, 2 runs (8 atoms): 15 s (32 k-points) and 31 s (120 k-points) on 4 vCPUs (Intel Xeon).", "r²SCAN single point with band energies, 2 runs (8 atoms, 32 k-points): 31 s (bands at 32 k-points) and 41 s (bands at 47 k-points) on 4 vCPUs (Intel Xeon).", "r²SCAN+SOC single point with band energies (8 atoms, 32 k-points, with a search for the band edges over many further k-points): 18 s on 16 vCPUs (Intel Xeon).", "Together these used 13 vCPU-minutes."]}}